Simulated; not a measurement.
{"formula": "KAtCl4", "space_group": "I4/mcm", "property": "relaxed structure and formation energy", "method": {"name": "r²SCAN+rVV10", "program": "our DFT code", "known_error": "On compounds with a large volume per atom in our tests, it missed measured formation enthalpies by 0.06 eV per atom and volumes by 1.7% on average."}, "notes": ["A learned potential took the relaxation's first steps, and DFT finished it. No distortion of lower symmetry was looked for, except any that an order of spins or orbitals brings, so the crystal may be unstable against one.", "The values with spin–orbit coupling rest on a further run, with no atom moved. All the others leave it out. In our tests on six compounds, our DFT code and VASP differed by 0.01 eV per atom on average in the coupling's effect on the formation energy.", "The hull is built from a list of measured and predicted phases of these elements, in the same method. Most of those were relaxed by a learned potential and then loosely by DFT, which in a few left the potential's cell as it was.", "The formation energy is relative to bcc K, solid At₂ (a calculated form, as the solid has never been made) and Cl₂ molecules.", "Rough estimates, from structures that learned potentials relaxed, put some other structures of this formula higher, and DFT didn't calculate them.", "Nearly all the compounds of At from which the hull is built are copies of like elements' compounds, so a missing competing phase is likelier than usual.", "Spin–orbit coupling, left out unless a result names it, is strong in At. In our r²SCAN tests it raised four astatides' formation energies by 0.2 eV per At atom, lowered KAtF₄'s by as much, and narrowed the astatides' gaps by up to 0.9 eV.", "Astatine has no stable isotope, so this crystal is radioactive.", "The gap of a halide in r²SCAN+rVV10 is typically 25 to 35% too narrow, by our tests."], "structure": {"cell": {"a": 7.473, "c": 13.558}, "sites": [["K", "4a", 0, 0, 0.25], ["At", "4d", 0, 0.5, 0], ["Cl", "16l", 0.174, 0.674, 0.134]], "relaxed_in": "r²SCAN+rVV10", "before_relaxation": {"source": "a guess, made by putting other elements into another crystal's structure, with its cell estimated from like compounds, by learned potentials and a fit to DFT's volumes", "space_group": "I4/mcm", "cell": {"a": 7.56, "c": 13.493}, "sites": [["K", "4a", 0, 0, 0.25], ["At", "4d", 0, 0.5, 0], ["Cl", "16l", 0.1754, 0.6754, 0.132]]}}, "values": {"formation_energy_eV_per_atom": -1.163, "energy_above_hull_meV_per_atom": 0, "band_gap_eV": 2.55, "gap_is_direct": true, "least_direct_gap_eV": 2.55, "density_g_per_cm3": 3.43, "volume_Å3_per_atom": 31.55, "magnetic_order": "none", "formation_energy_with_spin_orbit_eV_per_atom": -1.202, "band_gap_with_spin_orbit_eV": 2.59, "least_direct_gap_with_spin_orbit_eV": 2.61, "dimensions_of_bonding": 3, "is_polar": false, "nearest_neighbours_Å": {"At–Cl": 2.58, "K–Cl": 3.18}, "neighbours": {"K": "8 Cl at 3.18 Å [KCl₈ square antiprism]", "At": "4 Cl at 2.58 Å", "Cl": "1 At at 2.58 Å and 2 K at 3.18 Å"}, "lowest_mixture_of_other_formulas": [{"formula": "AtCl3", "space_group": "P-1", "share_of_atoms": 0.667, "formation_energy_eV_per_atom": -0.494, "structure_is_by_analogy": true}, {"formula": "KCl", "space_group": "Fm-3m", "share_of_atoms": 0.333, "formation_energy_eV_per_atom": -2.288, "structure_is_from": "the Materials Project"}], "energy_above_that_mixture_meV_per_atom": -71}, "notes_on_the_results": {"notes": ["The relaxed crystal is itself among the listed phases, one built by analogy with a form of KICl₄.", "No moments survive from a start with parallel spins.", "The band gap is direct, at the zone-boundary point k = (0, 0, 1). The valence bands are as high at a point near k = (0.19, 0.16, 1), to within 0.01 eV. Here k is in the reciprocal axes of the conventional cell."]}, "run_times": {"relaxation_and_ground_state": ["The learned potential PET-MAD, first guess at the structure, which DFT may not use (12 atoms): 11 s on 4 vCPUs (AMD EPYC).", "Our DFT code, r²SCAN+rVV10 single point, 3 runs (12 atoms): from 36 s (16 k-points) to 93 s (3×3×3 k-mesh, spin-polarised) on 4 vCPUs (Intel Xeon), summing to 3.0 min.", "Our DFT code, r²SCAN+rVV10 relaxation (12 atoms, 3×3×3 k-mesh, 6 steps): 3.0 min on 4 vCPUs (Intel Xeon).", "Our DFT code, r²SCAN+rVV10 single point with band energies, 2 runs (12 atoms, 3×3×3 k-mesh): 20 s (bands at 42 k-points) and 22 s (bands at 35 k-points) on 16 vCPUs (Intel Xeon).", "Our DFT code, r²SCAN+rVV10 single point with band energies (12 atoms, 3×3×3 k-mesh, bands at 17 k-points): 52 s on 4 vCPUs (Intel Xeon).", "Our DFT code, r²SCAN+rVV10+SOC single point with band energies (12 atoms, 16 k-points, bands at 9 k-points): 34 s on 16 vCPUs (Intel Xeon).", "Together these used 49 vCPU-minutes."]}}